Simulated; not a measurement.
{"formula": "Ba5Au2N2", "space_group": "C2/m", "property": "optical response and colour of a metal", "method": {"name": "r²SCAN+rVV10", "program": "dft", "known_error": "In our tests on 21 metals, its reflectance near 633 nm missed the measured one by 4 percentage points in the median, but by 19 to 28 in copper, TiN and AuAl₂, and in an earlier test by 38 in VN."}, "notes": ["The spectrum is that of independent particles, without local fields or spin–orbit coupling. The free electrons' damping isn't calculated, but taken as 0.1 eV. The transitions between bands are smeared by 0.1 eV, and their lifetimes, which would smooth peaks and dips, are left out.", "A reflectance is a flat surface's at normal incidence, and the colour is that of its mirror reflection in daylight. They and ε are means over polarisations. The film is free-standing and has that mean ε, and the sunlight is AM1.5G. The sphere is far smaller than the wavelength, and a value for a range is a mean over photon energy.", "r²SCAN+rVV10 puts the filled d bands of Au too high, so any transitions from them begin too low, in a true metal by some tenths of an eV.", "The lowest plasmon is taken as the first energy at which ε₁ rises through zero with an ε₂ under 2, or under 5 if that zero is sharp. The strongest peak of energy loss can lie far higher. Over 8 eV ε₁ often grazes zero, so the plasmon can be many eV wide, and another zero could have counted. Its energy hasn't been tested against measurement."], "structure": {"cell": {"a": 17.166, "b": 4.614, "c": 7.659, "beta": 95.3}, "sites": [["Ba", "2a", 0, 0, 0], ["Ba", "4i", 0.1218, 0, 0.6035], ["Ba", "4i", 0.3193, 0, 0.9144], ["Au", "4i", 0.479, 0, 0.6729], ["N", "4i", 0.1582, 0, 0.9158]], "relaxed_in": "r²SCAN+rVV10", "starting_structure": "a calculated one from the Alexandria database"}, "values": {"unscreened_plasma_energy_of_free_electrons_eV": 1.72, "least_unscreened_plasma_energy_over_polarisations_eV": 1.55, "polarisation_of_plasmon_and_onset": "in the direction in which the crystal conducts best", "lowest_plasmon_eV": 8.35, "interband_onset_eV": null, "reflectance_percent": {"450 nm": 28, "550 nm": 30, "633 nm": 35, "650 nm": 35}, "permittivity_at_633_nm": {"ε1": 2.4, "ε2": 8.6}, "interband_ε2": {"0.5 eV": 21, "0.75 eV": 15, "1 eV": 8.2, "1.25 eV": 7.3, "1.5 eV": 9.2, "2 eV": 8.4, "3 eV": 6.0, "5 eV": 4.4}, "colour_CIELAB": {"L*": 63, "a*": 3, "b*": 4, "C*": 5}, "sunlight_absorbed_by_an_opaque_piece_percent": 65, "daylight_through_a_10_nm_film_percent": 51, "width_of_hyperbolic_range_eV": 0.0, "absorption_of_a_small_sphere_in_water_um2_per_um3": {"400 to 700 nm": 22, "700 to 1350 nm": 9.4}, "mean_interband_ε2_from_800_to_2500_nm": 11}, "ground_state": {"method": "r²SCAN+rVV10", "program": "dft", "energy_above_hull_meV_per_atom": 60, "magnetic_order": "none"}, "notes_on_the_results": {"notes": ["The free electrons' plasma energy is 1.72 eV (2.0 nearly perpendicular to the ab plane, 1.6 along b and 1.6 at 4° from a). The plasmon is given for light polarised in the direction in which the crystal conducts best. That polarisation's ε₁ first rises through zero at 0.49 eV, but with an ε₂ of 11 that is too damped to count as a plasmon. The lowest zero that is sharp, or has little loss, is the plasmon at 8.35 eV.", "Up to 8 eV, the mean ε₂ of the transitions between bands has local peaks of 10 at 1.7 eV and 4.6 at 5.2 eV. For light polarised in the direction in which the crystal conducts best, the ε₂ of the transitions between bands is already over 1 at 0.3 eV, the lowest energy that is looked at, so no onset is given. A clear window, in which it stays under 1 just above the plasmon, is looked for only where the plasmon lies under 5 eV.", "At 633 nm, depending on the polarisation, the reflectance runs from 30 to 40%, a contrast of 10 points.", "Between 0.5 and 5 eV, a small sphere of it in water absorbs with its most prominent peak at 4.28 eV, where its cross-section for each volume is 49 μm² per μm³ and ε is −0.76 + 3.2i for the polarisation that absorbs most. The sphere's plasmon needs ε₁ near −3.5 and a small ε₂.", "From 6.71 eV to 8 eV, the highest that is looked at, ε₁ is negative for one polarisation and positive for another, and that is the widest of several such stretches. But to count as hyperbolic it has to be larger in size than ε₂ in both, and no such range is 0.05 eV wide. Within that stretch it comes nearest at 7.44 eV, where ε is −0.55 + 3.1i nearly perpendicular to the bc plane and 0.21 + 2.7i along b."]}, "run_times": {"this_property": ["r²SCAN+rVV10 single point with independent-particle optics (9 atoms, 200 k-points, 100-point k-mesh for the optics, 157 bands, k·p interpolation between the k-points): 49 s on 16 vCPUs (AMD EPYC)."]}}